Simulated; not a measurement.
{"what": "Modifying a surface, as before an etch: added HBr, on bare bixbyite In₂O₃(111)", "coverage": "1 HBr molecule in the cell, which is 0.6 per nm², or 1 for each (1×1) cell of the unreconstructed face", "series": "The coverage changes, through 1, 3, 6, 9, 12 and 18 in the cell.", "method": "Plane-wave PAW DFT in our DFT code, with a smooth cutoff centred on 570 eV, a Γ-centred 2×2 mesh, a dipole correction, and Gaussian smearing of 0.02 eV, extrapolated to zero. Slabs and gases were relaxed in r²SCAN+rVV10. RPBE, rev-vdW-DF2 and HSE06 are single points on the r²SCAN+rVV10 structures and lattice, and of those only rev-vdW-DF2 has dispersion. The cell keeps the untreated lattice, so a modified layer can be strained. Energies have no zero-point, thermal or spin–orbit terms, and none is a barrier. Each slab's energy had a search for lower electronic states, spin-polarised ones included (a lighter one in HSE06). Each gas is the lowest of a few shapes, in each functional's own lowest spin, which needn't be the measured ground state.", "starting_surface": "In₄₈O₇₂, over 177.7 Å². The slab was cut from the bulk crystal, with 3 trilayers, of which the lowest is held. Its back is bare and relaxed.", "search": "Basin hopping with short anneals, on the learned potentials PET-MAD-XS and PET-MAD-S (1.6), which have no spin, tried 5,755 structures, with the added atoms on the surface, in its bonds and beneath it. The lowest structures with other added elements were also tried here, first on a learned potential. The surface's own atoms could move, but none was added or lost. A structure didn't count if a molecule had come off (but for a hydride that hydrogen bonds hold), if two like added atoms had bonded, if one lay among the held atoms, or if it stood over 6 Å above the starting top. DFT calculated 14 of them and relaxed 9, with PET-MAD-S choosing the optimiser's steps. The lowest in this cell needn't be the real surface's form, nor one that it can reach.", "known_errors": "This surface's values haven't been checked against measurements. On elemental metals, r²SCAN+rVV10 overbound 14 measured adatoms by a mean 12% of their bonds (0.41 eV), and RPBE erred by 5%. Against nine measured enthalpies of reactions among main-group gases, the bare electronic energies were off by a mean 2% (0.16 eV) in r²SCAN+rVV10, 8% in RPBE, 5% in rev-vdW-DF2 and 2% in HSE06. Against four of tungsten's fluorides, which also lack spin–orbit coupling, r²SCAN+rVV10 overbound by a mean 7% (0.9 eV). Removal energies haven't been checked against measurements, and aren't etch rates. They can jump by several eV between coverages, with how well the hole heals. Of about 1,600 whose remaining atoms another calculation also reached, a fifth were over 10% lower with the rest in its lowest known form. RPBE's removal energies can be far below the others'. In one test each on Si, TiN and HfO₂, relaxing the slabs in RPBE at its own volume raised them by 1, 5 and 19% (up to 0.65 eV), which closed under a fifth of that difference. A second search, twice as hard and from another seed, ended over 0.05 eV a cell above or below the first in 3 of 78 plain overlayers, and in 33 of 76 rebuilt layers. Those 33 differed by a median 3% of the mean reaction energy (0.04 eV), and four by over 10%. On the same structures and one k-point, VASP differed from our DFT code by a mean 0.7% in both 173 reaction energies (0.01 eV) and 100 removal energies (0.03 eV).", "lowest_structure_in_r²SCAN+rVV10": "The added atoms lie on the surface, and break none of its back bonds. Still whole: 0 of the 1 HBr.", "reaction_energies_eV (negative is downhill)": [{"reaction": "HBr(g) → HBr(surface, split or whole)", "mean_from_the_starting_surface": {"r²SCAN+rVV10": -3.05, "RPBE": -2.06, "rev-vdW-DF2": -2.65, "HSE06": -2.68}, "methods_on_its_sign": "they agree"}], "the_modified_layer": {"about": "All in r²SCAN+rVV10, as means over each group. For the surface's own atoms, two numbers are the values before and after the modification. Bonds are judged by distance. A back bond joins two of the starting surface's atoms, other than H and terminal groups, and counts as broken once it's 25% longer or another atom has gone into it. ICOHP (more negative for a stronger covalent bond, and not a bond energy) and the bond order ICOBI come from our DFT code's own, still provisional projection, and compare only between bonds of the same elements. Bader's charges are left out where their basins are in doubt. Löwdin's depend on the projection, and show only trends.", "added_atoms": [{"atoms": "1 Br, bonded to 2 In", "height_over_those_Å": 1.93, "Bader_charge_e": -0.63, "Löwdin_charge_e": -0.26, "Br–In": {"length_Å": 2.882, "range_Å": [2.81, 2.96], "ICOHP_eV": -2.46, "ICOBI": 0.38}}, {"atoms": "1 H, bonded to 1 O", "height_over_those_Å": 0.96, "Bader_charge_e": 0.59, "Löwdin_charge_e": 0.42, "H–O": {"length_Å": 0.964, "ICOHP_eV": -9.3, "ICOBI": 0.82}}], "lowest_and_highest_added_atom_over_the_starting_top_Å": [0.99, 1.07], "mean_distance_to_the_nearest_like_added_atom_Å": {"H": 14.32, "Br": 14.32}, "the_surface's_atoms": [{"atoms": "2 In, bonded to 1 Br of the added atoms", "rise_Å": 0.09, "Bader_charge_e": [1.9, 1.91], "change_of_Löwdin_charge_e": -0.07, "back_bonds_an_atom": {"before": 5.0, "kept": 5.0}, "kept_back_bonds": {"to": "O", "length_Å": [2.152, 2.183], "ICOHP_eV": [-3.83, -3.53], "ICOBI": [0.484, 0.429]}}, {"atoms": "1 O, bonded to 1 H of the added atoms", "rise_Å": 0.11, "Bader_charge_e": [-1.24, -1.26], "change_of_Löwdin_charge_e": 0.07, "back_bonds_an_atom": {"before": 3.0, "kept": 3.0}, "kept_back_bonds": {"to": "In", "length_Å": [2.138, 2.299], "ICOHP_eV": [-4.13, -2.62], "ICOBI": [0.532, 0.313]}}], "broken_back_bonds_in_the_cell": 0}, "levels_eV": {"about": "The edges are the highest filled and lowest empty levels on the mesh, from the vacuum over the top face. The whole slab's are often states of its untreated back, so the upper half's take only levels with a third or more of their weight above about the starting slab's middle, and can jump by 1 eV or more as a level crosses that share. They are a thin slab's, which may be surface states, and aren't the bulk's ionisation energy or electron affinity.", "edges": {"r²SCAN+rVV10": {"before": {"whole_slab": [-6.5, -5.09], "upper_half": [-6.5, -5.09]}, "after": {"whole_slab": [-6.47, -5.04], "upper_half": [-6.63, -5.04]}}, "HSE06": {"before": {"whole_slab": [-7.18, -4.8], "upper_half": [-7.18, -4.8]}, "after": {"whole_slab": [-7.17, -4.76], "upper_half": [-7.3, -4.76]}}}, "rise_of_the_vacuum_level_over_the_held_atoms'_potential": {"r²SCAN+rVV10": -0.03, "RPBE": -0.01, "rev-vdW-DF2": -0.04, "HSE06": -0.01}}, "other_structures": {"others_that_r²SCAN+rVV10_relaxed_to_within_0.01_to_0.2_eV_a_cell": 2, "some_with_other_sites_or_bonds (which needn't be the next lowest)": [{"r²SCAN+rVV10_energy_above_this_one_eV_a_cell": 0.3, "added_atoms": "1 Br bonded to 3 In; 1 H bonded to 1 O. Broken bonds of the surface's own: 0."}, {"r²SCAN+rVV10_energy_above_this_one_eV_a_cell": 1.18, "added_atoms": "1 Br bonded to 2 In; 1 H bonded to 1 O. Broken bonds of the surface's own: 2."}]}, "structure": {"about": "Relaxed in r²SCAN+rVV10, in Cartesian Å, and without its 58 deepest atoms.", "cell": [[14.324, 0.0, 0.0], [-7.162, 12.405, 0.0], [0.0, 0.0, 27.0]], "added": ["H 5.46 11.32 11.02", "Br 1.96 11.49 10.94"], "others": ["O 5.45 11.42 10.06", "O 0.06 1.99 9.93", "O -5.47 11.36 9.91", "O 10.88 2.27 9.61", "O 3.66 1.84 9.58", "O 6.92 8.32 9.57", "O 8.98 4.98 9.48", "O 5.53 5.29 9.47", "O 6.99 2.14 9.47", "O -1.94 4.98 9.44", "O 3.82 8.23 9.44", "O -1.86 11.58 9.42", "In 5.19 3.20 9.09", "In 7.35 6.31 9.08", "In 10.91 0.19 9.08", "In 8.95 2.89 9.07", "In 0.06 0.04 9.05", "In 1.81 2.75 8.99", "In 8.62 9.49 8.96", "In 7.16 0.03 8.93", "In -1.55 2.95 8.88", "In 3.68 6.25 8.85", "In -3.80 12.25 8.84", "In 10.72 6.07 8.84", "In 5.36 9.50 8.74", "In 2.10 9.17 8.69", "In -0.32 6.05 8.62", "O 1.54 6.99 8.61", "In -1.77 9.67 8.59", "O -1.92 7.59 8.58", "O 0.33 10.23 8.42", "O 3.23 4.23 8.36", "O 9.20 7.50 8.34", "O 9.05 0.76 8.21", "O 0.34 4.04 8.11", "O 3.61 10.69 8.10", "O -3.85 10.10 8.09", "O 12.65 0.88 7.96", "O 7.08 10.56 7.88", "O 1.65 0.94 7.85", "O 5.51 3.12 6.98", "O 7.10 6.08 6.98", "O 8.86 3.27 6.97", "O 6.82 0.07 6.73", "O 3.80 6.45 6.72", "O 10.86 5.88 6.71", "O -1.94 3.37 6.62", "O -3.26 12.37 6.57", "O 5.19 9.02 6.55", "O 1.92 9.00 6.52", "O -0.31 6.28 6.49", "O -1.60 9.52 6.45", "In 3.79 4.28 6.19", "In 8.97 6.97 6.18", "In 8.69 1.15 6.15", "In 0.30 10.46 6.13", "In 1.74 6.93 6.13", "In -2.05 7.44 6.11", "In -0.01 4.13 5.98", "In 3.57 10.35 5.97", "In 7.16 4.14 5.97", "In -3.58 10.33 5.96"]}, "run_times": ["r²SCAN+rVV10 relaxation of the starting surface in our DFT code, with other functionals' single points (120 atoms): 1,735 s on 16 vCPUs (Intel Xeon).", "r²SCAN+rVV10 relaxations of a gas in our DFT code, with other functionals' single points (2 atoms): 320 s on 8 vCPUs (AMD EPYC).", "relaxations with the treatment undone, on the learned potential PET-MAD-S (1.6): 34 s on 16 vCPUs (Intel Xeon 6975P-C).", "HSE06 single points in our DFT code, from r²SCAN+rVV10's states (120 atoms): 53 s on one H200.", "basin hopping on the learned potentials PET-MAD-XS and PET-MAD-S (1.6), 2 runs (122 atoms): 1,063 to 1,332 s each on 16 vCPUs (AMD EPYC).", "r²SCAN+rVV10 relaxations of a coverage's candidates in our DFT code, with other functionals' single points (122 atoms): 2,650 s on 16 vCPUs (AMD EPYC).", "relaxations with a learned potential, and not DFT (122 atoms): 1 s on one shared H100.", "a look for atoms to remove, on the learned potential PET-MAD-S (1.6): 1 s on 16 vCPUs (AMD EPYC).", "HSE06 single points in our DFT code, from r²SCAN+rVV10's states (122 atoms): 2,651 s on 32 vCPUs (AMD EPYC 9755)."]}